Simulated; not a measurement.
{"formula": "ZnGeP2", "space_group": "I-42d", "property": "the electronic and static permittivities, Born charges and optical vibrations at Γ", "method": {"name": "the dielectric response, starting from the crystal as relaxed in BLYP", "program": "our DFT code", "run_in": "BLYP", "as_run": ["Our DFT code calculated the response to a field and the vibrations at Γ by perturbation theory in BLYP, for the relaxed crystal. The k-mesh may be coarse for the vibrations. It wasn't refined further, since a small error in their forces would change the static permittivity by under 4%."], "by_quantity": ["birefringence: BLYP, of the electrons alone, at long wavelengths; in size", "refractive index: BLYP, of the electrons alone, at long wavelengths"], "in_general": "Perturbation theory gives the electronic permittivity and, except in most magnets, the Born charges. Where it can't take the ground state's functional, another stands in. Harmonic vibrations give the ions' part. Against measurements, r²SCAN's electronic permittivity was typically 5% off (HSE06's 2%), at worst 31% high or 66% low, and the top frequency 3%. Across 120 crystals, r²SCAN's static permittivity was typically 4% off below 20, and 21% above. Our DFT code gives the electrons' response and force constants. A repeat uses VASP. Our own scripts take slopes where runs give only forces or Berry phases, impose symmetry and sum rules, find the modes, and apply Gonze and Lee's formulas.", "caveats": ["In our tests r²SCAN's ε∞ was 7% above measurement in GaAs, but 29% in Cu₂O, whose band edge has d states."]}, "notes": ["Our DFT code calculated the response to a field and the vibrations at Γ by perturbation theory in BLYP, for the relaxed crystal. The k-mesh may be coarse for the vibrations. It wasn't refined further, since a small error in their forces would change the static permittivity by under 4%."], "caution": "Some of these results are doubtful; see the notes after them.", "structure": {"cell": {"a": 5.601, "c": 11.053}, "sites": [["Zn", "4a", 0, 0, 0], ["Ge", "4b", 0, 0, 0.5], ["P", "8d", 0.254, 0.25, 0.125]], "relaxed_in": "BLYP", "starting_structure": "a measured one from the Crystallography Open Database"}, "values": {"electronic_permittivity": 13.17, "static_permittivity": 15.4, "refractive_index": 3.629, "birefringence": 0.075, "lowest_optical_vibration_at_Γ_in_cm⁻¹": 98, "highest_vibration_at_Γ_without_the_longitudinal_shift_in_cm⁻¹": 347, "highest_vibration_at_Γ_with_the_longitudinal_shift_in_cm⁻¹": 353}, "notes_on_the_results": {"notes": ["Electronic permittivity ε∞, with the ions held: 12.99 in the plane of a and b and 13.54 along c, with a mean of 13.17. Well below the gap and above the vibrations, the mean gives a refractive index of 3.629, and the birefringence is 0.075, with the higher index for a field along c. In BLYP, whose gaps are usually too narrow, the least direct gap is only 0.68 eV, so the index and the figures that follow from it may be too large. In our tests r²SCAN's ε∞ was 7% above measurement in GaAs, but 29% in Cu₂O, whose band edge has d states.", "Born charges in e, as means over directions: Zn +1.86, Ge +2.11, P −1.99.", "Static permittivity, with the ions free and the cell held: 15.2 in the plane of a and b and 15.6 along c, with a mean of 15.4. Of the 2.19 that the ions add to the mean, 0.89 comes from the vibration at 332 cm⁻¹ (kinetic energy 70% P and 29% Ge), 0.61 from that at 309 cm⁻¹ (74% P and 16% Zn) and 0.22 from that at 293 cm⁻¹ (84% P and 16% Zn). The lowest vibration that adds 0.1 or more is at 183 cm⁻¹ (49% Zn and 46% Ge), and adds 0.15. The polar vibrations' mean frequency, weighted by what each adds and taken over inverse squares, is 298 cm⁻¹. That leaves out those under 183 cm⁻¹, which together add only 0.05.", "Optical vibrations at Γ, without the longitudinal shift, in cm⁻¹: 98* (×2), 113*, 115, 135* (×2), 183* (×2), 224, 288, 290, 293* (×2), 309*, 321* (×2), 322, 332* (×2), 341, 347*. Those marked * are infrared-active. The lowest one's kinetic energy is 68% Zn, 16% P and 16% Ge, and the highest one's 84% P and 16% Ge. With the field that a long polar wave brings, the highest frequency in any direction is 353 cm⁻¹, and that vibration's kinetic energy is 77% P and 22% Ge."], "on_the_method": {"caveats": ["In BLYP, whose gaps are usually too narrow, the least direct gap is only 0.68 eV, so the index and the figures that follow from it may be too large."]}}, "run_times": {"this_calculation": ["Our DFT code, BLYP DFPT Γ-point phonons, permittivity and Born charges with their ground state (8 atoms, 245 k-points): 19 min on 16 vCPUs (Intel Xeon)."]}}